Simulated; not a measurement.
{"formula": "Sc9Sn3N2", "space_group": "P-3m1", "property": "relaxed structure and formation energy", "method": {"name": "r²SCAN", "program": "dft", "known_error": "On alloys and other crystals with few anions or none in our tests, it missed measured formation enthalpies by 0.05 eV per atom and volumes by 1.5% on average. Its competing phases and elements may have used any of our builds. Put on one zero, their energies agreed within 0.13 meV per atom in nine of ten, but about one magnetic run in fifty ended in another state."}, "notes": ["A learned potential took the relaxation's first steps, and DFT finished it. No distortion of lower symmetry was looked for, except any that an order of spins or orbitals brings, so the crystal may be unstable against one.", "The values with spin–orbit coupling rest on a further run, with no atom moved and the spins started along c. All the others leave it out.", "The hull is built from a list of measured and predicted phases of these elements, in the same method. Most of those were relaxed by a learned potential and then loosely by DFT, which in a few left the potential's cell as it was.", "In our tests the cohesive energies of 22 transition metals missed by 0.4 eV per atom on average, and a compound carries its elements' errors in proportion.", "The states at the Fermi level are averaged over about 0.1 eV.", "A label such as Sc1 counts that element's sites, in the structure's order.", "The formation energy is relative to hcp Sc (ferromagnetic in r²SCAN, unlike the real metal; the moments lower that metal by about 40 meV per Sc atom), grey Sn and N₂ molecules.", "Our list of phases has no other structure of this formula, so none was compared."], "caution": "Some of these results are doubtful; see the notes after them.", "structure": {"cell": {"a": 6.325, "c": 7.749}, "sites": [["Sc", "3e", 0.5, 0, 0], ["Sc", "6i", 0.1679, 0.8321, 0.3299], ["Sn", "1a", 0, 0, 0], ["Sn", "2d", "1/3", "2/3", 0.6636], ["N", "2d", "1/3", "2/3", 0.1621]], "relaxed_in": "r²SCAN", "before_relaxation": {"source": "a calculated one from the Alexandria database", "space_group": "P-3m1", "cell": {"a": 6.343, "c": 7.78}, "sites": [["Sc", "3e", 0.5, 0, 0], ["Sc", "6i", 0.1692, 0.8308, 0.3293], ["Sn", "1a", 0, 0, 0], ["Sn", "2d", "1/3", "2/3", 0.6644], ["N", "2d", "1/3", "2/3", 0.1618]]}}, "values": {"formation_energy_eV_per_atom": -1.051, "energy_above_hull_meV_per_atom": 17, "cohesive_energy_eV_per_atom": 5.02, "band_gap_eV": 0.0, "states_at_fermi_level_per_eV_per_atom": 0.64, "unenhanced_sommerfeld_coefficient_mJ_per_K2_per_mol_of_atoms": 1.5, "density_g_per_cm3": 4.88, "volume_Å3_per_atom": 19.18, "magnetic_order": "ferromagnetic", "kind_of_order_is_decided_in_this_method": false, "net_moment_μB_per_formula_unit": 4.02, "formation_energy_with_spin_orbit_eV_per_atom": -1.052, "band_gap_with_spin_orbit_eV": 0.0, "states_at_fermi_level_with_spin_orbit_per_eV_per_atom": 0.63, "dimensions_of_bonding": 3, "is_polar": false, "nearest_neighbours_Å": {"Sc–N": 2.22, "Sc–Sn": 3.15}, "neighbours": {"Sc1": "2 N at 2.22 Å (180° apart), 8 Sc (4 at 3.14 and 4 at 3.16 Å) and 4 Sn (2 at 3.16 and 2 at 3.18 Å)", "Sc2": "1 N at 2.23 Å, 8 Sc (4 at 3.14, 2 at 3.19 and 2 at 3.21 Å) and 4 Sn (1 at 3.15 and 3 at 3.16 Å)", "Sn1": "12 Sc (6 at 3.15 and 6 at 3.16 Å) [cuboctahedron]", "Sn2": "12 Sc (9 at 3.16 and 3 at 3.18 Å) [cuboctahedron]", "N": "6 Sc (3 at 2.22 and 3 at 2.23 Å) [NSc₆ octahedron]"}, "lowest_mixture_of_other_formulas": [{"formula": "Sc3SnN", "space_group": "Pm-3m", "share_of_atoms": 0.714, "formation_energy_eV_per_atom": -1.293, "structure_is_from": "OQMD"}, {"formula": "Sc3Sn", "space_group": "P6_3/mmc", "share_of_atoms": 0.286, "formation_energy_eV_per_atom": -0.509, "structure_is_from": "the Materials Project"}], "energy_above_that_mixture_meV_per_atom": 17}, "notes_on_the_results": {"notes": ["The relaxed crystal is itself among the listed phases, one from Alexandria.", "The magnetic order is undecided, since the lowest states are too close to rank with confidence. DFT often gives a metal weak moments that the real one lacks, so this one's may not be real."]}, "run_times": {"relaxation_and_ground_state": ["The learned potential PET-MAD, first guess at the structure, which DFT may not use (14 atoms): 16 s on 4 vCPUs (AMD EPYC).", "r²SCAN single point, 4 runs (14 atoms): from 9 s (36 k-points, spin-polarised) to 2.8 min (486 k-points, spin-polarised) on 4 vCPUs, summing to 3.9 min.", "r²SCAN single point, 15 runs (spin-polarised): from 10 s to 2.0 min (both of those: 14 atoms, 240 k-points, light settings) on 16 vCPUs (AMD EPYC), summing to 10 min.", "r²SCAN relaxation (14 atoms, 144 k-points, spin-polarised, 5 steps): 70 s on 4 vCPUs (Intel Xeon 6975P-C).", "r²SCAN relaxation (28 atoms, 72 k-points, spin-polarised, 5 steps): 41 s on 16 vCPUs (AMD EPYC).", "r²SCAN single point with band energies (14 atoms, 486 k-points, bands at 117 k-points, spin-polarised): 76 s on 4 vCPUs (Intel Xeon 6975P-C).", "r²SCAN single point with density of states (14 atoms, 100 k-points, 800-point k-mesh for the density of states, spin-polarised): 31 s on 4 vCPUs (Intel Xeon 6975P-C).", "r²SCAN+SOC single point with density of states (14 atoms, 100 k-points, 800-point k-mesh for the density of states): 6 s on one H100 GPU.", "Together these used 3.4 vCPU-hours and 6 s of an H100."]}}